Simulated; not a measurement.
{"formula": "La5C2Cl9", "space_group": "P-1", "property": "effective masses", "method": {"name": "r²SCAN without spin–orbit coupling or phonons, as the bare bands' conductivity masses, averaged over each edge's carriers at 300 K", "program": "The DFT code and BoltzTraP2 26.3.1", "known_error": "We have no test on bands as narrow as its holes', whose masses depend strongly on the functional, and whose real carriers often hop as small polarons, while in our tests the electrons' masses of 12 semiconductors were 8% off HSE06's."}, "notes": ["A carrier's mass is the harmonic mean over directions.", "The distance to the next band is the least at one k-point, among the states within 0.1 eV of the edge.", "A density-of-states mass gives the effective density of states at 300 K, and can lie under the conductivity mass where a band isn't parabolic.", "Values are capped at 50 mₑ. A heavier mass is only rough, and the interpolation's noise can make it far too light.", "Coordinates of k are in the reciprocal axes of the conventional cell.", "The remaining notes are on the crystal's structure and ground state.", "The gap of a halide in r²SCAN is typically 25 to 35% too narrow, by our tests."], "caution": "Some of these results are doubtful; see the notes after them.", "structure": {"cell": {"a": 8.697, "b": 8.742, "c": 12.035, "alpha": 84.74, "beta": 85.6, "gamma": 61.34}, "sites": [["La", "2i", 0.1039, 0.2025, 0.5064], ["La", "2i", 0.1275, 0.7678, 0.7708], ["La", "2i", 0.2058, 0.1818, 0.9934], ["La", "2i", 0.2333, 0.4201, 0.2423], ["La", "2i", 0.3908, 0.9006, 0.283], ["C", "2i", 0.1442, 0.1951, 0.3115], ["C", "2i", 0.1734, 0.1855, 0.1898], ["Cl", "1a", 0, 0, 0], ["Cl", "1f", 0.5, 0, 0.5], ["Cl", "2i", 0.0809, 0.8378, 0.27], ["Cl", "2i", 0.1583, 0.3731, 0.7579], ["Cl", "2i", 0.1742, 0.5519, 0.0053], ["Cl", "2i", 0.2154, 0.8301, 0.5322], ["Cl", "2i", 0.2194, 0.4601, 0.4783], ["Cl", "2i", 0.3924, 0.9159, 0.7765], ["Cl", "2i", 0.4585, 0.8244, 0.0517], ["Cl", "2i", 0.4874, 0.4865, 0.7307]], "relaxed_in": "r²SCAN", "starting_structure": "a measured one from the Crystallography Open Database"}, "values": {"electron_mass_mₑ": 2.3, "electron_masses_by_direction_mₑ": {"at 15° from c": 1.5, "at 13° from a": 2.8, "at 15° from the normal to the ac plane": 4.0}, "electron_density_of_states_mass_mₑ": 3.1, "effective_density_of_conduction_states_at_300_K_per_cm3": 1.4e+20, "conduction_bottom_at": "zone-boundary point k = (0.5, 0, 0.5)", "distance_to_the_next_conduction_band_eV": 0.07, "hole_mass_mₑ": 15, "hole_masses_by_direction_mₑ": {"at 11° from c": 6.2, "at 15° from the normal to the bc plane": 42, "at 13° from b": "over 50"}, "hole_density_of_states_mass_mₑ": 13, "effective_density_of_valence_states_at_300_K_per_cm3": 1.1e+21, "valence_top_at": "zone-boundary point k = (0, 0.5, 0)", "distance_to_the_next_valence_band_eV": 0.0}, "ground_state": {"method": "r²SCAN", "program": "dft", "energy_above_hull_meV_per_atom": 0, "magnetic_order": "none"}, "notes_on_the_results": {"notes": ["Holes, whose edge lies at the zone-boundary point k = (0, 0.5, 0): 6.15 mₑ at 11° from c, 42.2 at 15° from the normal to the bc plane and 120 at 13° from b, with a harmonic mean of 15.4. Their density-of-states mass, with all bands and valleys, is 12.6 mₑ. At the edge's own wavevector, the next band lies 0.07 eV lower. Among the states within 0.1 eV of the edge, that vertical distance falls to zero.", "HSE06 puts the conduction bottom at zone-boundary point k = (0.5, 0.5, 0), so the electrons' masses may differ from these."]}, "run_times": {"this_property": ["r²SCAN single point with band energies, 5 runs (32 atoms, 18 k-points): from 33 s (bands at 38 k-points) to 2.3 min (bands at 320 k-points) on 16 vCPUs (AMD EPYC), summing to 8.8 min.", "BoltzTraP2, band interpolation and Boltzmann transport (32 atoms, 11 bands, 556 irreducible k-points): 6 s on 4 vCPUs (Intel Xeon).", "Together these used 2.4 vCPU-hours."]}}